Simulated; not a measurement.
{"formula": "MgNiPt2", "space_group": "P4/mmm", "property": "optical response and colour of a metal", "method": {"name": "r²SCAN", "program": "our DFT code", "known_error": "In our tests on 21 metals, its reflectance near 633 nm missed the measured one by 4 percentage points in the median, but by 19 to 28 in copper, TiN and AuAl₂, and in an earlier test by 38 in VN."}, "notes": ["The spectrum is that of independent particles, without local fields or spin–orbit coupling. The free electrons' damping isn't calculated, but taken as 0.1 eV. The transitions between bands are smeared by 0.1 eV, and their lifetimes, which would smooth peaks and dips, are left out.", "A reflectance is a flat surface's at normal incidence, and the colour is that of its mirror reflection in daylight. They and ε are means over polarisations. The film is free-standing and has that mean ε, and the sunlight is AM1.5G. The sphere is far smaller than the wavelength, and a value for a range is a mean over photon energy.", "These are the figures of the magnetic order that is given, and can change much with that order. The plasma energy and colour can be far off if the moments are false.", "The lowest plasmon is taken as the first energy at which ε₁ rises through zero with an ε₂ under 2, or under 5 if that zero is sharp. The strongest peak of energy loss can lie far higher. Over 8 eV ε₁ often grazes zero, so the plasmon can be many eV wide, and another zero could have counted. Its energy hasn't been tested against measurement.", "The remaining notes are on the crystal's structure and ground state.", "r²SCAN can give a metal moments that are too large, or that the real one lacks, and can choose the wrong order."], "structure": {"cell": {"a": 4.316, "c": 3.017}, "sites": [["Mg", "1a", 0, 0, 0], ["Ni", "1c", 0.5, 0.5, 0], ["Pt", "2e", 0, 0.5, 0.5]], "relaxed_in": "r²SCAN", "starting_structure": "a calculated one from the Alexandria database"}, "values": {"unscreened_plasma_energy_of_free_electrons_eV": 3.01, "least_unscreened_plasma_energy_over_polarisations_eV": 2.57, "polarisation_of_plasmon_and_onset": "across c", "lowest_plasmon_eV": 17.02, "interband_onset_eV": null, "reflectance_percent": {"450 nm": 53, "550 nm": 60, "633 nm": 67, "650 nm": 67}, "permittivity_at_633_nm": {"ε1": -11, "ε2": 21}, "interband_ε2": {"0.5 eV": 91, "0.75 eV": 86, "1 eV": 57, "1.25 eV": 50, "1.5 eV": 36, "2 eV": 20, "3 eV": 14, "5 eV": 6.6}, "plasmonic_quality_−ε1/ε2_at_633_nm": 0.54, "colour_CIELAB": {"L*": 82, "a*": 3, "b*": 7, "C*": 7}, "sunlight_absorbed_by_an_opaque_piece_percent": 34, "daylight_through_a_10_nm_film_percent": 25, "width_of_hyperbolic_range_eV": 0.0, "absorption_of_a_small_sphere_in_water_um2_per_um3": {"400 to 700 nm": 16, "700 to 1350 nm": 3.4}, "mean_interband_ε2_from_800_to_2500_nm": 63}, "ground_state": {"method": "r²SCAN", "program": "our DFT code", "energy_above_hull_meV_per_atom": 72, "magnetic_order": "antiferromagnetic"}, "repeats": [{"of": "a metal's optical spectrum", "report": ["Where the record gives no value, any figure that this repeat has for it isn't a value either.", "Optical spectrum by independent particles, in VASP with r²SCAN, on the structure that r²SCAN relaxed in our DFT code, without local fields or spin–orbit coupling. It takes from our DFT code what the highest bands add to ε₁. The free electrons' damping isn't calculated, but taken as 0.1 eV. VASP smears the transitions by 0.25 eV, against 0.1 in our DFT code, so more of the lowest ones' absorption can show at 0.5 eV.", "The free electrons' plasma energy is 2.87 eV (2.9 across c and 2.8 along c). The mean ε₁ first rises through zero at 0.22 eV, but with an ε₂ of 205 that is too damped to count as a plasmon. The lowest zero that is sharp, or has little loss, is the plasmon at 17.03 eV.", "The transitions between bands give a mean ε₂ of 106 at 0.5 eV, 61 at 1 eV, 21 at 2 eV, 13 at 3 eV and 6.6 at 5 eV. It is already over 1 at 0.3 eV, the lowest energy that is looked at, so no onset is given. A clear window, in which it stays under 1 just above the plasmon, is looked for only where the plasmon lies under 5 eV.", "At 633 nm (1.96 eV) the mean ε is −11 + 22i, so that −ε₁/ε₂ is 0.53, and a flat surface reflects 67%, as a mean over polarisations. By axis it reflects 66% across c and 69% along c, a contrast of 3 points.", "It reflects 54% at 450 nm, 61% at 550 nm and 67% at 650 nm. In daylight that is a lightness L* of 83, with a* = 2 (red is positive and green negative) and b* = 7 (yellow is positive and blue negative), for a chroma of 7.", "An opaque piece absorbs 34% of sunlight (AM1.5G), and a free film 10 nm thick, with its ε averaged over directions, would pass 24% of daylight.", "A sphere of it in water, far smaller than the wavelength, has a cross-section for absorption, in μm² for each μm³, of 16 from 400 to 700 nm and 3.4 from 700 to 1350 nm, as means over photon energy. It has no strong, clear peak between 0.5 and 5 eV, but rises to 74 by 5 eV. The sphere's plasmon needs ε₁ near −3.5 and a small ε₂.", "From 800 to 2500 nm the transitions between bands give a mean ε₂ of 65. Within that range their ε₂ is 106 at 0.5 eV, 87 at 0.75 eV, 61 at 1 eV, 46 at 1.25 eV and 37 at 1.5 eV.", "From 0.3 eV, the lowest energy that is looked at, to 0.74 eV, ε₁ is negative for one polarisation and positive for another, and that is the widest of several such stretches. But to count as hyperbolic it has to be larger in size than ε₂ in both, and no such range is 0.05 eV wide. Within that stretch it comes nearest at 0.40 eV, where ε is −10 + 136i across c and 57 + 124i along c.", "These values are from the mean of the spectra on several k-meshes, whose plasma energies are 2.8, 2.9 and 3.0 eV."]}], "notes_on_the_results": {"notes": ["The free electrons' plasma energy is 3.01 eV (3.2 across c and 2.6 along c). The plasmon is given for light polarised across c, where the crystal conducts best. That polarisation's ε₁ first rises through zero at 0.61 eV, but with an ε₂ of 74 that is too damped to count as a plasmon. The lowest zero that is sharp, or has little loss, is the plasmon at 17.02 eV.", "For light polarised across c, the ε₂ of the transitions between bands is already over 1 at 0.3 eV, the lowest energy that is looked at, so no onset is given. A clear window, in which it stays under 1 just above the plasmon, is looked for only where the plasmon lies under 5 eV.", "At 633 nm, depending on the polarisation, it reflects 65% across c and 69% along c, a contrast of 3 points by the unrounded values.", "The absorption of a small sphere of it in water has no strong, clear peak between 0.5 and 5 eV, but rises to 74 μm² per μm³ by 5 eV. The sphere's plasmon needs ε₁ near −3.5 and a small ε₂.", "From 0.3 eV, the lowest energy that is looked at, to 0.60 eV, ε₁ is negative for one polarisation and positive for another, and that is the widest of several such stretches. But to count as hyperbolic it has to be larger in size than ε₂ in both, and no such range is 0.05 eV wide. Within that stretch it comes nearest at 0.30 eV, where ε is −59 + 163i across c and 71 + 95i along c."]}, "run_times": {"this_property": ["Our DFT code, r²SCAN single point with independent-particle optics (8 atoms, 784 k-points, 392-point k-mesh for the optics, 131 bands, k·p interpolation between the k-points, spin-polarised): 12 min on 4 vCPUs (Intel Xeon)."]}}